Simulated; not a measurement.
{"formula": "AgRhIO6", "space_group": "P-31c", "property": "relaxed structure and formation energy", "method": {"name": "r²SCAN", "program": "dft", "known_error": "On oxides and halides in our tests, it missed measured formation enthalpies by 0.07 eV per atom and volumes by 1% on average. Its competing phases and elements may have used any of our builds. Put on one zero, their energies agreed within 0.13 meV per atom in nine of ten, but about one magnetic run in fifty ended in another state."}, "notes": ["A learned potential took the relaxation's first steps, and DFT finished it. No distortion of lower symmetry was looked for, except any that an order of spins or orbitals brings, so the crystal may be unstable against one.", "The values with spin–orbit coupling rest on a further run, with no atom moved and the spins started along c. All the others leave it out.", "The hull is built from a list of measured and predicted phases of these elements, in the same method. Most of those were relaxed by a learned potential and then loosely by DFT, which in a few left the potential's cell as it was.", "In our tests the cohesive energies of 22 transition metals missed by 0.4 eV per atom on average, and a compound carries its elements' errors in proportion.", "The states at the Fermi level are averaged over about 0.1 eV.", "The formation energy is relative to fcc Ag, fcc Rh, solid I₂ and O₂ molecules.", "Our list of phases has no other structure of this formula, so none was compared.", "Without a U, r²SCAN can turn an insulating oxide or halide with moments into a metal.", "The magnetic orders were compared without spin–orbit coupling, which is strong on Rh, and can change which is lowest.", "r²SCAN can give a metal moments that are too large, or that the real one lacks, and can choose the wrong order."], "caution": "Some of these results are doubtful; see the notes after them.", "structure": {"cell": {"a": 5.173, "c": 9.817}, "sites": [["Ag", "2b", 0, 0, 0], ["Rh", "2c", "1/3", "2/3", 0.25], ["I", "2d", "2/3", "1/3", 0.25], ["O", "12i", 0.0106, 0.3756, 0.6406]], "relaxed_in": "r²SCAN", "before_relaxation": {"source": "a calculated one from the Alexandria database", "space_group": "P-31c", "cell": {"a": 5.25, "c": 10.014}, "sites": [["Ag", "2b", 0, 0, 0], ["Rh", "2c", "1/3", "2/3", 0.25], ["I", "2d", "2/3", "1/3", 0.25], ["O", "12i", 0.0078, 0.3753, 0.6406]]}}, "values": {"formation_energy_eV_per_atom": -0.451, "energy_above_hull_meV_per_atom": 49, "cohesive_energy_eV_per_atom": 3.41, "band_gap_eV": 0.0, "states_at_fermi_level_per_eV_per_atom": 0.31, "unenhanced_sommerfeld_coefficient_mJ_per_K2_per_mol_of_atoms": 0.74, "density_g_per_cm3": 6.33, "volume_Å3_per_atom": 12.64, "magnetic_order": "ferromagnetic", "kind_of_order_is_decided_in_this_method": false, "net_moment_μB_per_formula_unit": 1.0, "formation_energy_with_spin_orbit_eV_per_atom": -0.443, "band_gap_with_spin_orbit_eV": 0.0, "states_at_fermi_level_with_spin_orbit_per_eV_per_atom": 0.33, "dimensions_of_bonding": 3, "is_polar": false, "nearest_neighbours_Å": {"I–O": 1.92, "Rh–O": 1.99, "Ag–O": 2.36}, "neighbours": {"Ag": "6 O at 2.36 Å [AgO₆ octahedron]", "Rh": "6 O at 1.99 Å [RhO₆ octahedron, angles 79 to 95°]", "I": "6 O at 1.92 Å [IO₆ octahedron, angles 82 to 95°]", "O": "1 I at 1.92 Å, 1 Rh at 1.99 Å (I–O–Rh 99°) and 1 Ag at 2.36 Å"}, "shortest_distances_of_other_pairs_Å": {"Ag–Rh": 3.87}, "lowest_mixture_of_other_formulas": [{"formula": "AgIO3", "space_group": "Pbca", "share_of_atoms": 0.556, "formation_energy_eV_per_atom": -0.319, "structure_is_from": "the Materials Project"}, {"formula": "RhO2", "space_group": "P4_2/mnm", "share_of_atoms": 0.333, "formation_energy_eV_per_atom": -0.956, "structure_is_from": "the Materials Project"}, {"formula": "O2", "space_group": "C2/m", "share_of_atoms": 0.111, "formation_energy_eV_per_atom": -0.028, "structure_is_from": "the Materials Project"}], "energy_above_that_mixture_meV_per_atom": 49}, "notes_on_the_results": {"notes": ["Through its 6 O, Ag shares corners with 6 Rh and 6 I. Through its 6 O, Rh shares edges with 3 I, and corners with 6 Ag. Through its 6 O, I shares edges with 3 Rh, and corners with 6 Ag.", "The magnetic order is undecided, since the lowest states are too close to rank with confidence.", "The Ag and Rh ions lie on a symmetry axis and, by a rough count from the net moment, may have their d level partly filled, and no run started from a Jahn–Teller distortion that alternates from ion to ion. So r²SCAN could have missed a gap that needs such a distortion, or an order of the orbitals or charges."]}, "run_times": {"relaxation_and_ground_state": ["The learned potential PET-MAD, first guess at the structure, which DFT may not use (18 atoms): 20 s on 4 vCPUs (AMD EPYC).", "r²SCAN single point, 5 runs (18 atoms): from 16 s (150 k-points, light settings) to 46 s (150 k-points, spin-polarised, light settings) on 4 vCPUs (Intel Xeon), summing to 2.4 min.", "r²SCAN single point, 8 runs (spin-polarised): from 6 s (18 atoms, 150 k-points, light settings) to 61 s (36 atoms, 96 k-points, light settings) on 16 vCPUs, summing to 3.4 min.", "r²SCAN relaxation (18 atoms, 196 k-points, spin-polarised, 6 steps): 23 s on 16 vCPUs (Intel Xeon).", "r²SCAN single point with band energies, 2 runs (18 atoms, 500 k-points, spin-polarised): 25 s (bands at 15 k-points) and 36 s (bands at 144 k-points) on 16 vCPUs (Intel Xeon).", "r²SCAN single point with density of states (18 atoms, 108 k-points, 864-point k-mesh for the density of states, spin-polarised): 8 s on 16 vCPUs (AMD EPYC).", "r²SCAN+SOC single point with density of states (18 atoms, 108 k-points, 864-point k-mesh for the density of states): 60 s on 16 vCPUs (Intel Xeon).", "Together these used 1.8 vCPU-hours."]}}